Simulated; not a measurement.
{"formula": "Na2HgZnBr6", "space_group": "R32", "property": "refractive index and optical absorption", "method": {"name": "r²SCAN+rVV10 by independent particles, moved to HSE06's gap, without excitons, local fields, phonons or spin–orbit coupling", "program": "dft", "known_error": "In our tests on 54 crystals with direct gaps over 1.2 eV, it missed the refractive index measured below the gap by 3% on average, while Abbe numbers were about a quarter too high, and absorption near the edge was often only half the measured."}, "notes": ["If p, d or f levels of Hg form a band edge, spin–orbit coupling mixes them, which can shrink the spread between polarisations.", "The onsets share the error of HSE06's gap. In our tests on 31 oxides and halides of Zn, Cd, Ga, In, Ge, Sn or Sb, HSE06's gap was nearly always narrower than the measured one, by 0.55 eV on average.", "The remaining notes are on the crystal's structure and ground state.", "The gap of a halide in r²SCAN+rVV10 is typically 25 to 35% too narrow, by our tests."], "caution": "Some of these results are doubtful; see the notes after them.", "values": {"refractive_index_at_long_wavelengths": 1.84, "electronic_permittivity": 3.4, "refractive_index_at_589_nm": 1.9, "refractive_index_at_589_nm_by_polarisation": {"across c": 1.98, "along c": 1.73}, "birefringence_at_long_wavelengths": 0.213, "birefringence_at_589_nm": 0.251, "abbe_number": 20, "onset_of_direct_absorption_at_1_per_μm_eV": 3.67, "onset_above_band_gap_eV": 0.01, "onset_of_direct_absorption_at_10_per_μm_eV": 4.02, "direct_absorption_at_589_nm_per_μm": 0, "efficiency_of_an_ideal_solar_cell_0.5_μm_thick_by_direct_absorption_percent": 0.6}, "structure": {"cell": {"a": 7.173, "c": 19.994}, "sites": [["Na", "6c", 0, 0, 0.247], ["Hg", "3a", 0, 0, 0], ["Zn", "3b", 0, 0, 0.5], ["Br", "9d", 0.3561, 0, 0], ["Br", "9e", 0.6743, 0, 0.5]], "relaxed_in": "r²SCAN+rVV10", "starting_structure": "a calculated one from the Alexandria database"}, "ground_state": {"method": "r²SCAN+rVV10", "program": "dft", "energy_above_hull_meV_per_atom": 53, "magnetic_order": "none"}, "notes_on_the_results": {"notes": ["Every transition is moved up by 0.78 eV, which makes the least direct gap 3.66 eV, as in HSE06. That is also its band gap.", "The transition across r²SCAN+rVV10's least direct gap, at Γ, is allowed: its Kane energy 2|p|²/m is 3.47 eV, as a mean over polarisations (5.2 across c and 0.00 along c). That is summed over the 2 transitions within about 0.03 eV of the lowest.", "Some polarisation reaches 1 per μm at 3.66 eV, and at 3.90 eV all of them do, a spread of 0.24 eV. By axis, it is first reached at 3.66 eV across c and 3.90 eV along c.", "Up to 11 eV, the mean ε₂, smoothed by 0.1 eV, has 5 peaks, of which the lowest in energy and the most prominent are 2.0 at 4.9 eV, 2.2 at 6.4 eV, 3.7 at 7.6 eV and 6.3 at 10.0 eV.", "Spin–orbit coupling, which is left out, narrows the least direct gap by 0.12 eV, and may move the onsets by as much."]}, "run_times": {"this_property": ["HSE06 single point with band energies (10 atoms, 50 k-points, bands at 4 k-points): 57 s on 16 vCPUs (Intel Xeon).", "r²SCAN+rVV10 single point with independent-particle optics (10 atoms, 4×4×4 k-mesh, 99 bands, k·p interpolation between the k-points): 70 s on 4 vCPUs (Intel Xeon).", "r²SCAN+rVV10 single point with independent-particle optics (10 atoms, 4×4×4 k-mesh, 1 k-point for the optics, 23 empty bands): 50 s on 4 vCPUs (Intel Xeon).", "Together these used 23 vCPU-minutes."]}}